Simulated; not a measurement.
{"formula": "MgSc5Se8", "space_group": "F-43m", "property": "orbital make-up of the electronic states", "method": {"name": "r²SCAN+rVV10, with Löwdin's projections of the states", "program": "our DFT code", "known_error": "In our tests on 61 crystals, our DFT code and VASP agreed within 0.05 eV on a centre and 1 point on a share nine times in ten, but another choice of orbitals often changes a share by 10 to 60% of itself, and typically moves a centre by 0.1 eV, or by 0.3 for an early metal's d and 0.7 for a metal's p."}, "notes": ["Our DFT code projects the states on free atoms' orbitals, made orthogonal by Löwdin's method, and our own script averages over energy, so counts and shares are approximate.", "A shell's centre is the mean energy of the middle 80% of its filled states, over all its element's atoms, and its marks are the means around their 10% and 90% points. Its count includes its share of the bonds, so a formally empty shell has one too.", "Energies are from the Fermi level, and states are counted down to −17 eV. A shell may have gaps between its marks, so its centre is a mean and needn't be a level. Weight in a distant band can pull a mark far out, and the centre too.", "Densities of states are of both spins, and are converged to about 5%, except beside narrow peaks and in dips. Those at the Fermi level are averaged over about 0.1 eV, so beside a steep edge they take in its tail.", "The rest of the states lies in shells that aren't named, such as most elements' outer s, or in no orbital, as between the atoms. Most metals' empty p shells aren't projected on, so their neighbours' counts and shares take in part of that weight.", "The d shell of Sc is wide enough to take in part of the neighbours' states, so its weight in the filled states and at the Fermi level can be too high.", "These states are calculated without spin–orbit coupling, which would split Se 4p."], "structure": {"cell": {"a": 11.162}, "sites": [["Mg", "4a", 0, 0, 0], ["Sc", "4c", 0.25, 0.25, 0.25], ["Sc", "16e", 0.6275, 0.6275, 0.6275], ["Se", "16e", 0.3826, 0.3826, 0.3826], ["Se", "16e", 0.8683, 0.8683, 0.8683]], "relaxed_in": "r²SCAN+rVV10", "starting_structure": "a calculated one from the Alexandria database"}, "values": {"filled_shells": {"Sc 3d": {"electrons_per_atom": 1.6, "centre_eV": null, "lower_mark_eV": null, "upper_mark_eV": -1.4}, "Se 4p": {"electrons_per_atom": 4.9, "centre_eV": -4.18, "lower_mark_eV": -5.6, "upper_mark_eV": -2.9}}, "states_at_the_fermi_level_per_eV_per_atom": 0.41, "mean_states_per_eV_per_atom_in_ranges_from_the_fermi_level": {"−1.5 to 0 eV": 0.048, "−0.3 to 0 eV": 0.23, "0 to 0.3 eV": 0.86, "0 to 1.5 eV": 1.4}, "shares_at_the_fermi_level_percent": {"Sc 3d": 87, "Se 4p": 5, "the rest": 8}, "states_at_the_fermi_level_per_eV_per_atom_of_its_element": {"Sc 3d": 1.0, "Se 4p": 0.035}}, "ground_state": {"method": "r²SCAN+rVV10", "program": "our DFT code", "energy_above_hull_meV_per_atom": 78, "magnetic_order": "none"}, "notes_on_the_results": {"notes": ["Part of Sc 3d lies far down, among the s bands, which pull its lower mark down to −9.8 eV, and can pull its centre too, which comes out at −4.12 eV, so neither is given as a value.", "Within 1.5 eV of the Fermi level the density of states, per eV and atom and averaged over about 0.1 eV, is highest (2.61) at +1.40 eV. Unaveraged, it is under 0.002, as in a gap or a very light band, from about −2.28 to −0.38 eV.", "The remaining notes are on the crystal's structure and ground state.", "The ground state's Fermi level lies about 0.4 eV above a gap of about 1.9 eV, with 1 electron between them for every 14 atoms."]}, "run_times": {"this_property": ["Our DFT code, r²SCAN+rVV10 single point with density of states (14 atoms, 6×6×6 k-mesh, 10×10×10 k-mesh for the density of states): 48 s on 16 vCPUs (Intel Xeon)."]}}